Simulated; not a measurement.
{"formula": "MgZn3Se4", "space_group": "I-42m", "property": "piezoelectric response", "method": {"name": "r²SCAN, from the Berry phases and stresses of strained cells, the Born charges and the vibrations at Γ, at 0 K", "program": "dft", "known_error": "In our tests of r²SCAN on three crystals like wurtzite, d₃₃ was 2 to 20% from the measured one, and a soft crystal's coefficients, or those whose electrons' and atoms' parts largely cancel, can be much further off."}, "notes": ["The coefficients are the independent ones of one domain, in Voigt's notation, with x along a and y in the plane of a and b. e is for a held strain, and d for a free crystal.", "The remaining notes are on the crystal's structure and ground state.", "The gap in r²SCAN is typically 20 to 30% too narrow, by our tests."], "caution": "Some of these results are doubtful; see the notes after them.", "structure": {"cell": {"a": 5.739, "c": 11.465}, "sites": [["Mg", "2a", 0, 0, 0], ["Zn", "2b", 0, 0, 0.5], ["Zn", "4d", 0, 0.5, 0.25], ["Se", "8i", 0.2422, 0.2422, 0.3718]], "relaxed_in": "r²SCAN", "starting_structure": "a calculated one from the Alexandria database"}, "values": {"largest_longitudinal_e_C_per_m2": 0.08, "largest_longitudinal_d_pC_per_N": 1.1, "largest_shear_d_pC_per_N": 1.9, "size_of_hydrostatic_d_pC_per_N": 0.0, "largest_longitudinal_g_mV_m_per_N": 14.2, "largest_thickness_coupling_k2_percent": 0.1, "largest_shear_thickness_coupling_k2_percent": 0.2, "largest_clamped_film_e31f_C_per_m2": 0.07, "largest_harvesting_figure_GPa": 0.1, "e_C_per_m2": {"e14": -0.07, "e36": -0.07}, "d_pC_per_N": {"d14": -1.9, "d36": -1.8}, "elastic_constants_GPa": {"C11": 81.9, "C12": 50.4, "C13": 50.5, "C33": 81.9, "C44": 35.6, "C66": 35.6}}, "ground_state": {"method": "r²SCAN", "program": "dft", "energy_above_hull_meV_per_atom": 11, "magnetic_order": "none"}, "notes_on_the_results": {"notes": ["The longitudinal e is largest in size along (x, y, z) = (0.58, 0.58, 0.58), at −0.08 C/m². Of that, +0.71 comes from the electrons with the atoms held, and −0.79 from the atoms' shifts.", "A plate's most nearly longitudinal thickness vibration has a coupling k² of up to 0.1%, with the plate's normal along (x, y, z) = (0.58, 0.58, 0.58). Along it, the static permittivity with the cell held is 8.7, and the stiffness against stretching is 108 GPa. A shear thickness vibration's k² is up to 0.2%, with the normal along the lattice's [110]. Its motion is along (x, y, z) = (0.00, 0.00, 1.00), with an e of 0.07 C/m² in size and a stiffness at zero field of 35.6 GPa. The static permittivity along that normal is 8.7.", "In a film that its substrate holds in the plane, the transverse coefficient e₃₁,f, which is the charge on its faces for a stretch in the plane, is up to 0.07 C/m² in size, with the film's normal along a. With that normal, e₃₁,f is −0.07 C/m² for a stretch along (x, y, z) = (0.00, 0.71, 0.71), against +0.07 for one across that. Of the −0.07, +0.62 comes from the electrons with the atoms held, and −0.69 from the atoms' shifts, to which the vibration at 199 cm⁻¹ (51% Se and 49% Zn, by kinetic energy) gives −0.46. The harvesting figure e₃₁,f²/ε is up to 0.1 GPa, with the normal along a, where the film's relative permittivity is 8.7.", "In size, the largest longitudinal d is 1.1 pC/N, along (x, y, z) = (0.58, 0.58, 0.58). The largest voltage coefficient g of a plate with electrodes on its faces, which is d over the free crystal's permittivity, both along its normal, is 14.2 mV m/N, along (x, y, z) = (0.58, 0.58, 0.58). The largest shear coefficient of any cut is 1.9 pC/N in size, with the field along a, and the shear in the plane normal to the field. The crystal isn't polar, so an equal pressure on all sides gives no polarisation.", "No total e here reaches 0.1 C/m², and two programs' values can differ by 0.02 C/m², so e and the figures that follow from it are rough."]}, "run_times": {"this_property": ["r²SCAN DFPT Γ-point phonons, permittivity and Born charges with their ground state (8 atoms, 75 k-points, 144-point k-mesh for the field's response in a reduced basis): 2.4 min on 16 vCPUs (AMD EPYC).", "r²SCAN single point with Berry-phase polarisation, 5 runs (8 atoms, 5×5×5 k-mesh): 27 to 40 s each on 4 vCPUs (AMD EPYC), summing to 2.9 min.", "Together these used 51 vCPU-minutes."]}}